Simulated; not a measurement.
{"formula": "LiCrGe2O6", "space_group": "P2_1/c", "property": "relaxed structure and ground state", "method": {"name": "PBE+D3", "program": "dft", "in_general": "The crystal is relaxed with density functional theory in a plane-wave PAW code, using PBE+D3, with spin. That is PBE, a GGA functional, with the D3(BJ) correction for dispersion forces. DFT starts from a learned potential's guess (PET-MAD or PET-OMat) where that lies near the starting structure, and from the starting structure too where the guess goes far. A few collinear magnetic orders are tried wherever a moment survives, and the relaxation keeps the starting symmetry unless such an order lowers it. All this is at 0 K, for perfectly ordered crystals, without zero-point energy, spin–orbit coupling or a Hubbard U."}, "values": {"volume_Å3_per_atom": 10.92, "density_g_per_cm3": 4.57, "formation_energy_eV_per_atom": -1.843, "band_gap_eV": 1.85, "least_direct_gap_eV": 1.85, "magnetic_order": "antiferromagnetic", "net_spin_moment_μB_per_formula_unit": 0.0, "largest_atomic_spin_moment_μB": 2.3}, "structure": {"cell": {"a": 9.613, "b": 8.724, "c": 5.344, "beta": 103.03}, "sites": [["Li", "4e", 0.2425, 0.0119, 0.4586], ["Cr", "4e", 0.2484, 0.6601, 0.4561], ["Ge", "4e", 0.0547, 0.1579, 0.8289], ["Ge", "4e", 0.4537, 0.1548, 0.2254], ["O", "4e", 0.1136, 0.1826, 0.1682], ["O", "4e", 0.1337, 0.5059, 0.239], ["O", "4e", 0.1365, 0.6664, 0.7378], ["O", "4e", 0.3562, 0.6646, 0.1781], ["O", "4e", 0.3811, 0.204, 0.4945], ["O", "4e", 0.3867, 0.5293, 0.666]], "relaxed_in": "PBE+D3", "starting_structure": "a measured one from the Crystallography Open Database", "before_relaxation": {"space_group": "P2_1/c", "cell": {"a": 9.52, "b": 8.719, "c": 5.341, "beta": 103.15}, "sites": [["Li", "4e", 0.2429, 0.0141, 0.4639], ["Cr", "4e", 0.2487, 0.6599, 0.4614], ["Ge", "4e", 0.0542, 0.1584, 0.8246], ["Ge", "4e", 0.4532, 0.1556, 0.2266], ["O", "4e", 0.1129, 0.1891, 0.1577], ["O", "4e", 0.1308, 0.5072, 0.2447], ["O", "4e", 0.1359, 0.6679, 0.7409], ["O", "4e", 0.3573, 0.6675, 0.1841], ["O", "4e", 0.3824, 0.2094, 0.4903], ["O", "4e", 0.3858, 0.5259, 0.6688]]}}, "measured": ["Measured at 295 K: a = 9.520 Å, b = 8.719 Å, c = 5.341 Å and β = 103.15° (Redhammer et al., Acta Crystallographica C, 2008; COD 2016855). The relaxed volume is 1.1% larger. In the measured cell, the relaxed fractional coordinates put every atom within 0.08 Å of its measured place."], "notes_on_the_results": {"notes": ["Relaxed LiCrGe₂O₆: space group P2_1/c, 40 atoms in the primitive cell, 10.92 Å³ per atom, 4.57 g/cm³", "Neighbours: Li has 6 O at 2.02 to 2.34 Å [LiO₆ octahedron, uneven bonds, angles 74 to 114°]. Cr has 6 O at 1.91 to 2.07 Å [CrO₆ octahedron, angles 81 to 99°]. Ge1 and Ge2 have 4 O at 1.73 to 1.79 Å [GeO₄ tetrahedron, angles 100 to 118°]. O1 and O5 have 2 Ge at 1.77 to 1.79 Å (121 to 124° apart) and 1 Li at 2.12 to 2.30 Å. O2 has 1 Ge at 1.74 Å, 1 Cr at 1.95 Å and 1 Li at 2.02 Å. O3 and O4 have 1 Ge at 1.79 Å, 2 Cr at 1.99 to 2.07 Å and 1 Li at 2.08 to 2.09 Å. O6 has 1 Ge at 1.73 Å, 1 Cr at 1.91 Å (Ge–O–Cr 147°) and 1 Li at 2.34 Å. The shortest Li–Ge distance is 2.89 Å, Li–Cr 3.04 Å, Cr–Cr 3.10 Å, Ge–Ge 3.12 Å and Cr–Ge 3.22 Å.", "Formation energy: −1.843 eV per atom, from bcc Li (space group Im-3m), antiferromagnetic bcc Cr (space group Im-3m), Ge (space group Fd-3m) and O₂ molecules.", "Magnetism: antiferromagnetic, with no net moment. Spins are opposed in all of the Cr–Cr pairs at 3.10 Å. The spins form alternating (1 0 −1) layers, 2.5 Å apart. The moments within atomic spheres, whose radii are about 0.4 of each atom's shortest bond and so grow with it, are Cr ±2.30 μB.", "This is the lowest state found from 14 collinear starts. On the structure relaxed from parallel spins, rougher runs with fewer k-points give the states these energies in meV per Cr, by the share of Cr–Cr pairs that are opposed: this order (all at 3.12 Å, all at 5.49 Å and all at 5.63 Å), −3.7; all at 3.12 Å, none at 5.49 Å and all at 5.63 Å, −3.4; all at 3.12 Å, all at 5.49 Å and none at 5.63 Å, −2.3; half at 3.12 Å, none at 5.49 Å and all at 5.63 Å, −2.3; parallel, 0. With each relaxed and with the full k-points, this state lies 5.4 meV per Cr below parallel spins. The list leaves out further states, from −2.1 up.", "Band gap (PBE+D3): 1.85 eV, direct, at Γ. The valence bands are as high at the zone-boundary point k = (0.5, 0, −0.5), to within 0.01 eV. Here k is in the reciprocal axes of the conventional cell."]}, "run_times": {"this_calculation": ["PBE+D3 single point, 7 runs (40 atoms): from 19 s (16 k-points, spin-polarised, light settings) to 44 s (24 k-points, spin-polarised) on 4 vCPUs (Intel Xeon), summing to 3.9 min.", "PBE+D3 single point, 12 runs (spin-polarised): from 10 s (80 atoms, 8 k-points, light settings) to 55 s (40 atoms, 90 k-points) on 16 vCPUs, summing to 3.8 min.", "PBE+D3 relaxation, 3 runs (40 atoms, 24 k-points, spin-polarised): from 23 s to 51 s (both of those: 5 steps) on 16 vCPUs, summing to 2.0 min.", "PBE+D3 single point with band energies, 2 runs (40 atoms, 90 k-points, spin-polarised): 98 s (bands at 20 k-points) and 1.7 min (bands at 67 k-points) on 16 vCPUs (AMD EPYC).", "s-dftd3, D3 dispersion energies at several volumes (40 atoms): 1 s on 4 vCPUs (AMD EPYC).", "Together these used 2.7 vCPU-hours."]}}